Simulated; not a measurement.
{"formula": "BiMnO3", "space_group": "C2/c", "property": "relaxed structure and ground state", "method": {"name": "optB86b-vdW", "program": "VASP 6.6.1", "in_general": "The crystal is relaxed with density functional theory in VASP, a plane-wave PAW code, using optB86b-vdW, a nonlocal van der Waals functional, with spin. DFT starts from a learned potential's guess (PET-MAD or PET-OMat) where that lies near the starting structure, and from the starting structure too where the guess goes far. A few collinear magnetic orders are tried wherever a moment survives, and the relaxation keeps the starting symmetry unless such an order lowers it. All this is at 0 K, for perfectly ordered crystals, without zero-point energy, spin–orbit coupling or a Hubbard U. VASP gives the energies, forces and stresses, and our own optimiser moves the atoms and the cell, with the stress corrected for the finite cutoff.", "caveats": ["This functional's exchange is a GGA's, which makes a magnetic insulator's gap far too narrow, or closes it. In our test rev-vdW-DF2 gave NiCl₂ 1.0 eV, where HSE06 gave 4.2.", "The ground state's runs didn't search the filling of the open d or f shell, so a state of lower energy, perhaps with a gap, may have been missed."]}, "notes": ["This functional's exchange is a GGA's, which makes a magnetic insulator's gap far too narrow, or closes it. In our test rev-vdW-DF2 gave NiCl₂ 1.0 eV, where HSE06 gave 4.2."], "values": {"volume_Å3_per_atom": 12.11, "density_g_per_cm3": 8.55, "formation_energy_eV_per_atom": -1.585, "band_gap_eV": 0.0, "magnetic_order": "ferromagnetic", "net_spin_moment_μB_per_formula_unit": 4.0, "largest_atomic_spin_moment_μB": 3.43}, "structure": {"cell": {"a": 9.555, "b": 5.526, "c": 9.685, "beta": 108.65}, "sites": [["Bi", "8f", 0.1329, 0.2184, 0.6274], ["Mn", "4c", 0.25, 0.25, 0], ["Mn", "4e", 0, 0.2364, 0.25], ["O", "8f", 0.0886, 0.1954, 0.0853], ["O", "8f", 0.1539, 0.4645, 0.373], ["O", "8f", 0.1475, 0.0324, 0.8422]], "relaxed_in": "optB86b-vdW", "starting_structure": "a calculated one from the Materials Project", "before_relaxation": {"space_group": "C2/c", "cell": {"a": 9.709, "b": 5.7, "c": 10, "beta": 110.85}, "sites": [["Bi", "8f", 0.137, 0.2177, 0.6236], ["Mn", "4c", 0.25, 0.25, 0], ["Mn", "4e", 0, 0.213, 0.25], ["O", "8f", 0.096, 0.1747, 0.079], ["O", "8f", 0.1464, 0.4334, 0.3716], ["O", "8f", 0.1494, 0.0433, 0.8344]]}}, "notes_on_the_results": {"notes": ["Relaxed BiMnO₃: space group C2/c, 20 atoms in the primitive cell, 12.11 Å³ per atom, 8.55 g/cm³", "Neighbours: Bi has 8 O at 2.28 to 2.97 Å [2 more O at 3.13 to 3.21 Å]. Mn1 has 6 O (2 at 1.95, 2 at 1.99 and 2 at 2.03 Å) [MnO₆ octahedron, angles 84 to 96°]. Mn2 has 6 O (2 at 2.01, 2 at 2.04 and 2 at 2.05 Å) [MnO₆ octahedron, angles 82 to 102°]. O1 has 2 Mn at 1.99 and 2.04 Å (151° apart) and 2 Bi at 2.34 and 2.44 Å. O2 has 2 Mn at 2.01 and 2.03 Å (162° apart) and 3 Bi (1 at 2.28, 1 at 2.88 and 1 at 2.91 Å). O3 has 2 Mn at 1.95 and 2.05 Å (154° apart) and 3 Bi (1 at 2.28, 1 at 2.67 and 1 at 2.97 Å). The shortest Bi–Mn distance is 3.21 Å, Bi–Bi 3.79 Å and Mn–Mn 3.89 Å.", "Formation energy: −1.585 eV per atom, from rhombohedral Bi (space group R-3m), antiferromagnetic γ-Mn (space group I4/mmm, not its usual form) and O₂ molecules.", "Magnetism: ferromagnetic, with a net moment of 4.00 μB per formula unit (μ₀M = 0.770 T). The pairs that O bridges at over 140° are Mn–O–Mn at 3.89 to 3.99 Å (151 to 162°). The moments within atomic spheres, whose radii are about 0.4 of each atom's shortest bond and so grow with it, are Mn1 3.12, Mn2 3.43, O1 0.05, O2 0.06, O3 0.04 μB.", "This is the lowest state found from 18 collinear starts. On one structure close to the final one, rougher runs with fewer k-points give the states these energies in meV per Mn, by the share of Mn1–Mn2 pairs that are opposed: parallel, 0; half at 3.89 Å and half at 3.98 Å, +30; half at 3.89 Å and none at 3.98 Å, +31; 3/4 at 3.89 Å and none at 3.98 Å, +51; all at 3.89 Å and all at 3.98 Å, +162. With each relaxed and with the full k-points, the best other state lies 28 meV per Mn higher. The list leaves out further states, from +85 up.", "Band gap (optB86b-vdW): none, as the valence and conduction bands overlap, by at least 0.32 eV. The density of states at the Fermi level, averaged over about 0.1 eV, is 0.12 per eV per atom. Its spin polarisation is 100%, in favour of the majority spin. It is a half-metal: the minority spin has a gap of 2.31 eV, with the Fermi level 2.09 eV above the gap's lower edge."]}, "run_times": {"this_calculation": ["VASP, optB86b-vdW single point, 27 runs (spin-polarised): from 1.7 min (20 atoms, 24 k-points, light settings) to 32 min (40 atoms, 96 k-points) on 32 vCPUs, summing to 3.3 h.", "The learned potential PET-OMat, finite-difference Hessian to precondition DFT's relaxation, 8 runs: from 10 s (20 atoms) to 15 s (40 atoms) on 4 vCPUs, summing to 98 s.", "VASP, optB86b-vdW relaxation, 8 runs (spin-polarised): from 14 min (20 atoms, 48 k-points, 5 steps) to 2.7 h (20 atoms, 48 k-points, 24 steps) on 32 vCPUs, summing to 6.6 h.", "VASP, optB86b-vdW single point with band energies (20 atoms, 192 k-points, bands at 289 k-points, spin-polarised): 27 min on 32 vCPUs (AMD EPYC).", "Together these used 330 vCPU-hours."]}}